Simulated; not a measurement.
{"formula": "SrYAgSe2S", "space_group": "Cmcm", "property": "lattice thermal conductivity", "of": {"temperature_K": 600}, "method": {"name": "the phonons' Boltzmann equation with three-phonon, four-phonon and isotope scattering, and wave-like tunnelling between branches, on forces from r²SCAN", "program": "The DFT code, phono3py 4.13 and FourPhonon 1.3, with our own scripts for the force constants", "known_error": "In our test of r²SCAN near 300 K on 7 crystals with such strongly damped phonons, it was typically a factor of 1.4 from the measured value, and mostly too low."}, "notes": ["Se and S are ordered here on sites with like surroundings, over which a real sample may mix them at random. The conductivity is the ordered model's. Scattering by disorder is left out, so the disordered alloy's may be several times lower, above all where it mixes unlike masses.", "The conductivity is a mean over directions, for the perfect lattice as it is at 0 K, whether or not that survives to this temperature.", "The force constants were fitted to the forces in 118 randomly displaced supercells, with Born charges found by perturbation theory with r²SCAN.", "The strongest bonds set the cubic forces' share, which says little of a loosely held atom.", "The carriers' medians are weighted by the heat that each mode carries, and that of the free path needn't be the product of the other two. These medians follow whichever modes still carry the heat, so more scattering can raise them.", "Branches are counted from the lowest at each wavevector.", "The phonons' mesh has 750 wavevectors, and a listed mode's share of the heat is that of all its equivalent wavevectors together. The modes nearest Γ also stand for the longer waves that the mesh misses, so their shares, and those of the lowest frequencies, depend on the mesh. The four-phonon rates are sampled at random, so the lifetime and share of a mode that is scattered mostly that way can be far off.", "Tunnelling between branches is in the conductivity, and is left out of the shares of the heat and of the medians.", "Wavevectors q are in the reciprocal axes of the conventional cell.", "The remaining notes are on the crystal's structure and ground state.", "r²SCAN puts Cu's and Ag's filled d levels too high, so such a compound's gap is typically 0.6 to 1.1 eV too narrow, and can close."], "caution": "Some of these results are doubtful; see the notes after them.", "structure": {"cell": {"a": 4.161, "b": 13.646, "c": 10.41}, "sites": [["Ag", "4c", 0, 0.4753, 0.25], ["Sr", "4c", 0, 0.7426, 0.25], ["Y", "4a", 0, 0, 0], ["Se", "8f", 0, 0.3572, 0.0538], ["S", "4c", 0, 0.0826, 0.25]], "relaxed_in": "r²SCAN", "starting_structure": "a calculated one from the Open Quantum Materials Database"}, "values": {"conductivity_W_per_m_K": 0.79, "conductivity_by_axis_W_per_m_K": {"a": 1.1, "b": 0.56, "c": 0.71}, "isotopically_pure_conductivity_W_per_m_K": 0.79, "conductivity_in_100_nm_grains_W_per_m_K": 0.69, "conductivity_by_axis_within_one_100_nm_grain_W_per_m_K": {"a": 0.98, "b": 0.46, "c": 0.65}, "frequency_below_which_heat_is_carried_in_100_nm_grains_cm-1": {"50%": 47, "90%": 143}, "percent_of_heat_by_the_lowest_three_branches_in_100_nm_grains": 57, "lattice_thermal_diffusivity_mm2_per_s": 0.48, "isochoric_heat_capacity_MJ_per_m3_K": 1.66, "heat_carriers": {"median_free_path_nm": 6.7, "median_speed_km_per_s": 2.0, "median_lifetime_ps": 3.3, "percent_of_heat_capacity_that_carries_half_the_heat": 1.0}, "frequency_below_which_heat_is_carried_cm-1": {"50%": 40, "90%": 134}, "percent_of_heat_by_frequency_cm-1": {"0 to 20": 18, "20 to 40": 32, "40 to 60": 19, "60 to 80": 7, "80 to 100": 7, "100 to 120": 5, "120 to 140": 3, "140 to 160": 2, "160 to 180": 2, "over 180": 5}, "percent_of_heat_by_branch": {"1": 18, "2": 23, "3": 22, "4": 4, "5": 4, "6": 1, "7 to 36": 29}, "modes_that_carry_the_most_heat": [{"branch": 2, "at": "q = (1/15, 1/5, 0)", "equivalent_wavevectors": 4, "frequency_cm-1": 17, "speed_km_per_s": 2.3, "lifetime_ps": 50, "percent_of_heat": 4.7}, {"branch": 3, "at": "q = (0, 1/5, 0)", "equivalent_wavevectors": 2, "frequency_cm-1": 19, "speed_km_per_s": 3.9, "lifetime_ps": 28, "percent_of_heat": 3.9}, {"branch": 3, "at": "q = (1/15, 0, 0)", "equivalent_wavevectors": 2, "frequency_cm-1": 24, "speed_km_per_s": 4.3, "lifetime_ps": 19, "percent_of_heat": 3.6}, {"branch": 3, "at": "q = (1/15, 0, 1/5)", "equivalent_wavevectors": 4, "frequency_cm-1": 34, "speed_km_per_s": 3.8, "lifetime_ps": 6.2, "percent_of_heat": 1.9}, {"branch": 1, "at": "q = (1/15, 1/5, 1/5)", "equivalent_wavevectors": 8, "frequency_cm-1": 21, "speed_km_per_s": 2.1, "lifetime_ps": 12, "percent_of_heat": 1.8}, {"branch": 3, "at": "q = (1/15, 1/5, 1/5)", "equivalent_wavevectors": 8, "frequency_cm-1": 38, "speed_km_per_s": 3.6, "lifetime_ps": 3.8, "percent_of_heat": 1.8}, {"branch": 3, "at": "q = (0, 0, 1/5)", "equivalent_wavevectors": 2, "frequency_cm-1": 27, "speed_km_per_s": 3.9, "lifetime_ps": 7.9, "percent_of_heat": 1.6}, {"branch": 1, "at": "q = (1/15, 0, 0)", "equivalent_wavevectors": 2, "frequency_cm-1": 12, "speed_km_per_s": 2.3, "lifetime_ps": 29, "percent_of_heat": 1.6}], "heat_capacity_weighted_anharmonic_linewidth_percent_of_frequency": 6.6, "cubic_forces_at_classical_thermal_displacements_percent_of_harmonic": 30, "four_phonon_percent_of_heat_carrying_phonons_scattering": 22, "tunnelling_percent_of_conductivity": 21}, "ground_state": {"method": "r²SCAN", "program": "dft", "energy_above_hull_meV_per_atom": 19, "magnetic_order": "none"}, "notes_on_the_results": {"notes": ["The conductivity would be 25% higher without four-phonon scattering, and 1% lower in the relaxation-time approximation.", "Our own correction for the longest sound waves, which phono3py's mesh samples poorly, gives 10% of the conductivity.", "The grains' walls are taken to scatter every phonon. The conductivity in grains includes 0.16 W/(m K) of tunnelling, which was calculated again with the walls' scattering added to the modes' widths. The values by axis within one grain include tunnelling.", "Tunnelling isn't calculated again for the mean values without four-phonon scattering and with one isotope of each element, but is held at 0.16 W/(m K).", "By the fitted force constants, the lowest optical mode at Γ is 55 cm⁻¹, with 35% of its kinetic energy on Se, 29% on Sr, 22% on Y and 13% on Ag; and the lowest mode of the waves that double the cell, at q = (0, 0, 1/2), is 31 cm⁻¹, moving the atoms mostly along b, with 33% of its kinetic energy on Se, 23% on Ag, 22% on Sr and 16% on Y. Under 40 cm⁻¹ the fit can be off by tens of cm⁻¹, and can hide a weak instability. A mode can be low because its atoms are heavy, so these shares needn't show which atom is held most loosely.", "At 600 K its phonons are strongly damped. Heat then also shifts their frequencies, which is left out, and can change the value by a third or more.", "A separate calculation of its harmonic spectrum, by frozen waves, found no imaginary mode at its own wavevectors."]}, "run_times": {"this_property": ["Drawing of randomly displaced supercells: 1 s on 4 vCPUs (AMD EPYC).", "r²SCAN single point, 98 runs: from 12 s (48 atoms, 6 k-points) to 70 s (60 atoms, 24 k-points) on 16 vCPUs (AMD EPYC), summing to 32 min.", "r²SCAN single point, 24 runs: from 28 s (48 atoms, 4 k-points) to 40 s (36 atoms, 8 k-points) on 4 vCPUs (AMD EPYC), summing to 13 min.", "r²SCAN DFPT permittivity and Born charges with their ground state (12 atoms, 81 k-points, further k-points of its own for the field's response): 47 s on 16 vCPUs (AMD EPYC).", "phono3py and FourPhonon, phonon Boltzmann transport with three-phonon scattering and randomly sampled four-phonon processes, after a fit of force constants to given forces (12 atoms, 750 three-phonon q-points): 3.0 min on 16 vCPUs (AMD EPYC).", "Together these used 11 vCPU-hours."]}}